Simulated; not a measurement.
{"formula": "Li3Mg2WO6", "space_group": "C2/m", "property": "magnetic ground state among collinear orders", "method": {"name": "r²SCAN+U (U = 3 eV on W)", "program": "dft", "known_error": "On oxides and halides with a U in our tests, it told rightly whether a magnet has a net moment or is an antiferromagnet in 158 of 184, missed measured ordered moments by 0.3 μB on average, and gave an order to 10 of 11 that really have none. Its competing phases and elements may have used any of our builds. Put on one zero, their energies agreed within 0.13 meV per atom in nine of ten, but about one magnetic run in fifty ended in another state."}, "notes": ["The moments are spins alone, and a site's is that within a sphere whose radius is about 0.4 of its atom's shortest bond. That holds only a third to three quarters of a 4d or 5d ion's spin.", "A label such as O2 counts that element's sites, in the structure's order.", "The values with spin–orbit coupling rest on a further run, with no atom moved and the spins started along c. All the others leave it out.", "The gap in r²SCAN+U may be too narrow, but a U on Mo or W can also open a gap in a crystal that is really a metal.", "The magnetic orders were compared without spin–orbit coupling, which is strong on W, and can change which is lowest.", "A U can give moments to a compound with one d electron that really has none, as it does the metal SrVO₃, and VO₂, whose ions really pair."], "caution": "Some of these results are doubtful; see the notes after them.", "values": {"magnetic_order": "antiferromagnetic", "kind_of_order_is_decided_in_this_method": true, "net_moment_μB_per_formula_unit": 0.0, "site_moments_μB": {"W": [0.43, -0.43], "O2": [0.04, -0.04]}, "with_spin_orbit": {"sizes_of_spin_moments_μB": {"W": 0.42}}, "without_it_on_the_same_k_points": {"sizes_of_spin_moments_μB": {"W": 0.43}}, "list_of_orders": [{"order": "the ground state's order (spins opposed in all of the W–W pairs at 5.09 Å, none at 5.13 Å and none at 5.20 Å)", "energy_meV_per_magnetic_atom": -2.2}, {"order": "spins opposed in none of the W–W pairs at 5.09 Å, all at 5.13 Å and half at 5.20 Å", "energy_meV_per_magnetic_atom": -1.4}, {"order": "spins opposed in all of the W–W pairs at 5.09 Å, none at 5.13 Å and all at 5.20 Å", "energy_meV_per_magnetic_atom": -0.6}, {"order": "parallel spins", "energy_meV_per_magnetic_atom": 0}]}, "structure": {"cell": {"a": 5.134, "b": 9.052, "c": 5.092, "beta": 108.87}, "sites": [["Li", "2a", 0, 0, 0], ["Li", "4g", 0, 0.3185, 0], ["Mg", "4h", 0, 0.1702, 0.5], ["W", "2d", 0, 0.5, 0.5], ["O", "4i", 0.2586, 0, 0.7194], ["O", "8j", 0.2372, 0.338, 0.7338]], "relaxed_in": "r²SCAN+U (U = 3 eV on W)", "starting_structure": "a calculated one from the Alexandria database"}, "ground_state": {"method": "r²SCAN+U", "program": "dft", "energy_above_hull_meV_per_atom": 48}, "notes_on_the_results": {"notes": ["By their coarse meshes of k-points, the list's energies can be several meV off.", "The lowest calculated mixture of competing phases rests on the fitted energy of W, with which that metal's compounds are usually off by 0.1 eV for each of its atoms, and seldom by over 0.3. Alloys and other metal-rich compounds of W are left out in r²SCAN+U, and one of them might lower the mixture.", "Spins are opposed in all of the W–W pairs at 5.09 Å and in none at 5.13 Å. The spins form alternating (001) layers, 4.8 Å apart.", "This is the lowest state found from seven collinear starts. The list's distances and energies, per W, are from rougher runs with fewer k-points, on the structure relaxed from parallel spins. With the full k-points, and relaxed only where that promised a gain, this state lies 2.2 meV per W below parallel spins. Relaxing this order promised next to no gain, so its structure is the one to which the parallel start relaxed. The list leaves out further states, from +0.4 up.", "The electrons with a U may settle in several states, and this is the lowest that a search found in this cell."]}}